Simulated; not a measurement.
{"formula": "HgAsP", "space_group": "R3m", "property": "Seebeck coefficient against doping and temperature", "of": {"carriers": "electrons"}, "method": {"name": "Boltzmann equation at a constant relaxation time, on r²SCAN's bands with spin–orbit coupling and without rVV10", "program": "The DFT code and BoltzTraP2 26.3.1", "known_error": "In our tests on 18 doped crystals with gaps under 1 eV in r²SCAN, it missed 76 measured coefficients by 24 μV/K in the median, and nine in ten by under 100."}, "notes": ["BoltzTraP2 interpolated the bands from 614 k-points that symmetry leaves distinct, and misses further points near the edges by about 1 meV.", "The undoped values hang on the gap, and the coefficient above all on the assumption that electrons and holes have the same relaxation time. At 300 K they hold only for a perfect crystal, since a real one's defects can outnumber so few carriers. At 300 K the coefficient can be tens of μV/K off, since the sums count no state over 18 kT from the Fermi level.", "Each mass is that of one parabolic band with as many electrons and the same conductivity or Seebeck coefficient. Those are of the electrons alone, and count the undoped crystal's own among them.", "The values without an axis are for grains of all orientations side by side.", "While one sign of carrier conducts, the coefficient depends on how the relaxation time changes with energy, and not on its length. The second set of values has scattering in proportion to the density of states, which in doped crystals missed measurements by more, nearly always falling short, and sometimes had the wrong sign.", "Doping only moves the Fermi level in the static crystal's bands, which is crude at 10²¹ per cm³. Phonon drag and polarons are left out, and whether the crystal can be so doped or so heated isn't calculated.", "The remaining notes are on the crystal's structure and ground state.", "Without spin–orbit coupling, a narrow gap in r²SCAN+rVV10 of a compound of Sb, Te, Hg or Tl can be too wide as well as too narrow."], "caution": "Some of these results are doubtful; see the notes after them.", "structure": {"cell": {"a": 3.414, "c": 22.035}, "sites": [["Hg", "3a", 0, 0, 0], ["As", "3a", 0, 0, 0.4755], ["P", "3a", 0, 0, 0.2016]], "relaxed_in": "r²SCAN+rVV10", "starting_structure": "a calculated one from the Alexandria database"}, "values": {"net_doping_per_cm3": [1e+18, 1e+19, 1e+20, 1e+21], "seebeck_coefficient_microvolt_per_K": {"300 K": [-461, -272, -118, -38], "600 K": [-435, -380, -201, -72], "900 K": [-156, -327, -256, -104]}, "seebeck_coefficient_with_scattering_by_density_of_states_microvolt_per_K": {"300 K": [-362, -181, -68, -13], "600 K": [-403, -293, -128, -27], "900 K": [-150, -268, -176, -45]}, "seebeck_coefficient_by_axis_microvolt_per_K": {"a": {"300 K": [-458, -269, -117, -38], "600 K": [-546, -381, -201, -73], "900 K": [-427, -415, -258, -105]}, "c": {"300 K": [-474, -283, -122, -35], "600 K": [-174, -378, -202, -68], "900 K": [166, -124, -250, -99]}}, "conductivity_over_relaxation_time_1e18_per_ohm_m_s": {"300 K": [0.15, 1.5, 14, 110], "600 K": [0.18, 1.3, 13, 110], "900 K": [1.1, 1.7, 12, 100]}, "conductivity_over_relaxation_time_by_axis_1e18_per_ohm_m_s": {"a": {"300 K": [0.18, 1.7, 16, 130], "600 K": [0.19, 1.6, 15, 120], "900 K": [0.88, 1.8, 14, 120]}, "c": {"300 K": [0.097, 0.97, 9.6, 76], "600 K": [0.16, 0.94, 9.1, 73], "900 K": [1.5, 1.5, 8.4, 68]}}, "undoped_seebeck_coefficient_microvolt_per_K": {"300 K": -246, "600 K": -149, "900 K": -120}, "undoped_seebeck_coefficient_with_scattering_by_density_of_states_microvolt_per_K": {"300 K": -640, "600 K": -244, "900 K": -123}, "undoped_seebeck_coefficient_by_axis_microvolt_per_K": {"a": {"300 K": -958, "600 K": -557, "900 K": -423}, "c": {"300 K": 511, "600 K": 274, "900 K": 198}}, "undoped_conductivity_over_relaxation_time_1e18_per_ohm_m_s": {"300 K": 0.00027, "600 K": 0.11, "900 K": 1.1}, "undoped_conductivity_over_relaxation_time_by_axis_1e18_per_ohm_m_s": {"a": {"300 K": 0.0002, "600 K": 0.086, "900 K": 0.81}, "c": {"300 K": 0.00039, "600 K": 0.17, "900 K": 1.5}}, "undoped_carriers_of_each_sign_per_cm3": {"300 K": 1100000000000000.0, "600 K": 5.2e+17, "900 K": 5.3e+18}, "fermi_level_above_the_conduction_band_bottom_eV": {"300 K": [-0.06, 0.0, 0.09, 0.32], "600 K": [-0.19, -0.08, 0.06, 0.31], "900 K": [-0.23, -0.17, 0.01, 0.29]}, "conductivity_mass_in_electron_masses": {"300 K": [0.19, 0.19, 0.21, 0.25], "600 K": [0.21, 0.21, 0.22, 0.26], "900 K": [0.23, 0.23, 0.23, 0.28]}, "seebeck_mass_in_electron_masses": {"300 K": [0.78, 0.81, 0.95, 1.3], "600 K": [0.97, 0.98, 1.0, 1.2], "900 K": [1.1, 1.1, 1.1, 1.3]}, "highest_power_factor_over_relaxation_time_1e10_W_per_m_K2_s": {"300 K": 20, "600 K": 64, "900 K": 110}, "doping_at_that_power_factor_per_cm3": {"300 K": 5e+20, "600 K": 4e+20, "900 K": 6e+20}, "seebeck_coefficient_at_that_power_factor_microvolt_per_K": {"300 K": -59, "600 K": -112, "900 K": -136}, "with_a_coefficient_of_at_least_100_microvolt_per_K": {"highest_power_factor_over_relaxation_time_1e10_W_per_m_K2_s": {"300 K": 19}, "doping_at_that_power_factor_per_cm3": {"300 K": 1e+20}, "seebeck_coefficient_at_that_power_factor_microvolt_per_K": {"300 K": -108}}, "gap_of_these_bands_eV": 0.52}, "ground_state": {"method": "r²SCAN+rVV10", "program": "dft", "energy_above_hull_meV_per_atom": 62, "magnetic_order": "none"}, "notes_on_the_results": {"notes": ["The undoped crystal's own electrons and holes change the coefficient by 10 μV/K or more up to 10¹⁸ per cm³ at 600 K and up to 10¹⁹ at 900 K, and the second set's often at heavier doping and lower temperature too. Those values hang on the gap, and on giving electrons and holes the same relaxation time. r²SCAN usually makes a gap too narrow. HSE06 gives these bands a gap of 0.70 eV.", "The bands have a gap of 0.52 eV, against a gap of 0.58 eV without spin–orbit coupling.", "Within 0.3 eV of their bottom, the conduction bands have minima at the zone-boundary point k = (0, 0.5, 1) (3 valleys), at a point near k = (0.33, 0, 1.17) (6 valleys, in one spin–orbit branch, 0.02 eV higher), at a point near k = (0.32, 0, 1.17) (6 valleys, in one spin–orbit branch, 0.05 eV higher) and at the zone-boundary point k = (0.5, 0, 0.5) (3 valleys, 0.19 eV higher). Here k is in the reciprocal axes of the conventional cell. Valleys with a barrier of under 15 meV between them count as one. Where the coupling parts the spins, a valley that is named for a point may lie beside it.", "The highest power factor is sought among the dopings of 10¹⁷ to 10²¹ per cm³ that give the coefficient the carriers' own sign, and leave the Fermi level within 0.5 eV of the gap. At 300 K its coefficient is under 100 μV/K in size, so the carriers' own conduction of heat would leave a poor thermoelectric."]}, "run_times": {"this_property": ["r²SCAN single point, 2 runs (3 atoms): 4 s (121 k-points) and 6 s (578 k-points) on 4 vCPUs (AMD EPYC).", "r²SCAN single point with band energies, 2 runs (3 atoms, 432 k-points): 7 s (bands at 67 k-points) and 9 s (bands at 181 k-points) on 4 vCPUs (AMD EPYC).", "r²SCAN+SOC single point with band energies, 2 runs (3 atoms, 338 k-points): 19 s (bands at 66 k-points) and 28 s (bands at 111 k-points) on 4 vCPUs (AMD EPYC).", "r²SCAN+SOC single point with band energies, 2 runs (3 atoms, 338 k-points): 13 s (bands at 221 k-points) and 13 s (bands at 256 k-points) on 16 vCPUs (AMD EPYC).", "BoltzTraP2, band interpolation and Boltzmann transport (3 atoms, 10 bands, 614 irreducible k-points): 41 s on 4 vCPUs (AMD EPYC).", "BoltzTraP2, band interpolation and search for valleys (3 atoms, 10 bands, 614 irreducible k-points): 35 s on 4 vCPUs (AMD EPYC).", "Together these used 17 vCPU-minutes."]}}